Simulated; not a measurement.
{"formula": "In2Ga7", "space_group": "P-31m", "property": "orbital make-up of the electronic states", "method": {"name": "r²SCAN, with Löwdin's projections of the states", "program": "our DFT code", "known_error": "In our tests on 61 crystals, our DFT code and VASP agreed within 0.05 eV on a centre and 1 point on a share nine times in ten, but another choice of orbitals often changes a share by 10 to 60% of itself, and typically moves a centre by 0.1 eV, or by 0.3 for an early metal's d and 0.7 for a metal's p."}, "notes": ["Our DFT code projects the states on free atoms' orbitals, made orthogonal by Löwdin's method, and our own script averages over energy, so counts and shares are approximate.", "A shell's centre is the mean energy of the middle 80% of its filled states, over all its element's atoms, and its marks are the means around their 10% and 90% points. Its count includes its share of the bonds, so a formally empty shell has one too.", "Energies are from the Fermi level, and states are counted down to −17 eV. A shell may have gaps between its marks, so its centre is a mean and needn't be a level. Weight in a distant band can pull a mark far out, and the centre too.", "Densities of states are of both spins, and are converged to about 5%, except beside narrow peaks and in dips. Those at the Fermi level are averaged over about 0.1 eV, so beside a steep edge they take in its tail.", "The rest of the states lies in shells that aren't named, such as most elements' outer s, or in no orbital, as between the atoms.", "These states are calculated without spin–orbit coupling, which would split In 5p."], "caution": "The crystal's structure or ground state is in some doubt; see the notes after the results.", "structure": {"cell": {"a": 6.071, "c": 5.782}, "sites": [["In", "2c", "1/3", "2/3", 0], ["Ga", "1a", 0, 0, 0], ["Ga", "6k", 0.3184, 0, 0.3457]], "relaxed_in": "r²SCAN", "starting_structure": "a calculated one from the Alexandria database"}, "values": {"filled_shells": {"In 5s": {"electrons_per_atom": 1.1, "centre_eV": -5.0, "lower_mark_eV": -9.2, "upper_mark_eV": -1.2}, "In 5p": {"electrons_per_atom": 1.7, "centre_eV": -4.02, "lower_mark_eV": -8.9, "upper_mark_eV": -0.7}, "Ga 4s": {"electrons_per_atom": 1.2, "centre_eV": -5.68, "lower_mark_eV": -9.7, "upper_mark_eV": -1.5}, "Ga 4p": {"electrons_per_atom": 1.9, "centre_eV": -3.75, "lower_mark_eV": -8.6, "upper_mark_eV": -0.6}}, "states_at_the_fermi_level_per_eV_per_atom": 0.36, "mean_states_per_eV_per_atom_in_ranges_from_the_fermi_level": {"−1.5 to 0 eV": 0.39, "−0.3 to 0 eV": 0.38, "0 to 0.3 eV": 0.35, "0 to 1.5 eV": 0.39}, "shares_at_the_fermi_level_percent": {"Ga 4p": 61, "Ga 4s": 18, "In 5p": 15, "In 5s": 5, "the rest": 2}, "states_at_the_fermi_level_per_eV_per_atom_of_its_element": {"In 5s": 0.087, "In 5p": 0.24, "Ga 4s": 0.082, "Ga 4p": 0.28}}, "ground_state": {"method": "r²SCAN", "program": "our DFT code", "energy_above_hull_meV_per_atom": 96, "magnetic_order": "none"}, "notes_on_the_results": {"notes": ["Within 1.5 eV of the Fermi level the density of states, per eV and atom and averaged over about 0.1 eV, is highest (0.45) at +1.35 eV. Within 1.5 eV of the Fermi level it is lowest (0.33) at −0.60 eV.", "The remaining notes are on the crystal's structure and ground state.", "The crystal's relaxation moved far from the starting structure."]}, "run_times": {"this_property": ["Our DFT code, r²SCAN single point with density of states (9 atoms, 294 k-points, 2,028-point k-mesh for the density of states): 17 s on 16 vCPUs (AMD EPYC)."]}}